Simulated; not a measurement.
{"formula": "ReOF4", "space_group": "C2/c", "property": "surface energy and band edges", "of": {"face": "(1 0 0)", "termination": "2 F, with OF at 0.54 Å beneath it as cut"}, "method": {"name": "r²SCAN+rVV10 on a slab, with HSE06 for the band edges that are marked so", "program": "dft", "known_error": "Magnets with a gap are untested, and on ten faces of other crystals ionisation energies were on average 0.8 eV too low in r²SCAN and 0.4 eV off in HSE06, and up to 1.7 and 1.1 too low."}, "notes": ["The slab was started in the crystal's magnetic order, and no other was tried at the face.", "Layers, chains or molecules can stay where the learned potential left them, with forces under the limit, so the outer atoms' moves are unsure.", "The moments are sizes, for each element's outermost atoms, however deep those lie. Each is within a sphere whose radius is about 0.4 of its atom's shortest bond, so a change in that bond at the face changes the value by that alone.", "The cut breaks no bond between nearest neighbours.", "The slab's atoms weren't shaken in DFT, so any distortion that orders the orbitals at the face may have been missed. In our tests with a U on six faces whose ions have a choice of orbitals, shaking lowered two surface energies, by 12 and 23%.", "The slab is bare and stoichiometric. A learned potential (PET-OMat) chose its cut and starting positions, from which r²SCAN+rVV10 relaxed it, with its middle held. A reconstruction may have been missed.", "The remaining notes are on the crystal's structure and ground state.", "Without a U, the gap in r²SCAN+rVV10 of a compound with moments on an open d shell can be several times too narrow.", "With spin–orbit coupling a gap in r²SCAN+rVV10 is usually too narrow, so it needn't be nearer the real one than the gap without.", "The magnetic orders were compared without spin–orbit coupling, which is strong on Re, and can change which is lowest.", "r²SCAN+rVV10 can choose the wrong magnetic order, or give one to a crystal that really has none."], "caution": "The crystal's structure or ground state is in some doubt; see the notes after the results.", "structure": {"cell": {"a": 18.203, "b": 5.491, "c": 14.286, "beta": 113.59}, "sites": [["Re", "8f", 0.1102, 0.0867, 0.181], ["Re", "8f", 0.136, 0.4126, 0.8921], ["O", "8f", 0.1309, 0.1284, 0.6152], ["O", "8f", 0.1772, 0.375, 0.4782], ["F", "8f", 0.0015, 0.1453, 0.1084], ["F", "8f", 0.0373, 0.3544, 0.8973], ["F", "8f", 0.0794, 0.3862, 0.2739], ["F", "8f", 0.0794, 0.1123, 0.7715], ["F", "8f", 0.1306, 0.3662, 0.1231], ["F", "8f", 0.1724, 0.1302, 0.9676], ["F", "8f", 0.2096, 0.3591, 0.834], ["F", "8f", 0.2051, 0.1409, 0.2941]], "relaxed_in": "r²SCAN+rVV10", "starting_structure": "a measured one from the Crystallography Open Database", "slab": {"atoms": 144, "thickness_A": 25.0, "surface_cell": {"a": 5.49, "b": 14.29, "gamma": 90.0}}}, "values": {"surface_energy_J_per_m2": 0.13, "ionisation_energy_eV": 7.13, "electron_affinity_eV": 5.57, "ionisation_energy_hse06_eV": 8.29, "electron_affinity_hse06_eV": 5.22, "gap_at_face_eV": 1.57, "tensile_surface_stress_averaged_over_directions_N_per_m": 0.1, "outer_atoms_move_out_from_slab_middle_A": {"F": 0.01}, "moment_within_spheres_of_topmost_atoms_μB": {"Re": 0.34}, "their_moment_within_spheres_in_the_crystal_μB": {"Re": 0.34}}, "ground_state": {"method": "r²SCAN+rVV10", "program": "dft", "energy_above_hull_meV_per_atom": 0, "magnetic_order": "antiferromagnetic", "kind_of_order_is_decided_in_this_method": false}, "notes_on_the_results": {"notes": ["The values leave out spin–orbit coupling, which takes the crystal's gap from 1.57 to 1.46 eV, and can move both band edges.", "Another cut of this face gives 0.14 J/m².", "The remaining notes are on the crystal's structure and ground state.", "Its volume ends 8% smaller than in the measured structure from which it began. The calculation leaves out thermal and zero-point expansion.", "The magnetic order is undecided, since the lowest states are too close to rank with confidence.", "The ground state's band edges weren't searched for again with spin–orbit coupling, so its gap with that may be too wide."]}, "run_times": {"this_property": ["The learned potential PET-OMat, first guess at the structure, which DFT may not use (48 atoms): 11 s on 4 vCPUs (Intel Xeon).", "The learned potential PET-OMat, screening and relaxations of candidate slabs, 4 runs: from 2.8 min (at most 96 atoms, 1 face) to 12 min (at most 200 atoms, 8 faces) on 16 vCPUs, summing to 26 min.", "r²SCAN+rVV10 relaxation in a fixed cell, 12 runs (spin-polarised, cell with vacuum): from 48 s (48 atoms, 9 k-points, 8 steps) to 10 min (96 atoms, 9 k-points, 21 steps) on 16 vCPUs, summing to 49 min.", "r²SCAN+rVV10 single point, 22 runs (spin-polarised): from 20 s (96 atoms, 3 k-points, cell with vacuum) to 5.7 min (144 atoms, 8 k-points, cell with vacuum) on 16 vCPUs, summing to 41 min.", "r²SCAN+rVV10 single point with band energies, 7 runs (spin-polarised): from 34 s (48 atoms, 16 k-points, bands at 1 k-point) to 15 min (144 atoms, 8 k-points, bands at 18 k-points, cell with vacuum) on 16 vCPUs (Intel Xeon), summing to 57 min.", "HSE06 single point with band energies (48 atoms, 16 k-points, bands at 1 k-point, spin-polarised): 2.3 min on 32 vCPUs (Intel Xeon).", "HSE06 single point, 6 runs (spin-polarised, cell with vacuum): from 2.8 min (48 atoms, 9 k-points) to 7.0 min (96 atoms, 3 k-points) on 16 vCPUs, summing to 27 min.", "Together these used 55 vCPU-hours.", "These runs were for 6 cuts of its faces together."]}}